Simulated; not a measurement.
{"formula": "LaAl2", "space_group": "P6_3/mmc", "property": "electric field gradients and quadrupole couplings", "method": {"name": "r²SCAN", "program": "dft", "known_error": "In our tests on 74 crystals, 83 quadrupole couplings of various elements lay typically 10% from the measured ones, and within 25% four times in five, though small ones can be far off."}, "notes": ["The gradients are for atoms at rest. Vzz is the tensor's principal value of largest size. A coupling is the size of eQVzz/h, for the isotope's tabulated quadrupole moment Q (Stone, IAEA, INDC(NDS)-0833, 2021). A site's number counts its element's sites in the structure's order."], "caution": "Some of these results are doubtful; see the notes after them.", "structure": {"cell": {"a": 5.749, "c": 9.435}, "sites": [["La", "4f", "1/3", "2/3", 0.0694], ["Al", "2a", 0, 0, 0], ["Al", "6h", 0.8295, 0.659, 0.25]], "relaxed_in": "r²SCAN", "starting_structure": "a calculated one from the Alexandria database"}, "values": {"sites": {"La": {"Vzz_1e21_V_per_m2": 3.27, "asymmetry": 0.0, "isotope": "139La", "quadrupole_coupling_size_MHz": 16.3, "highest_NQR_line_MHz": 3.49}, "Al1": {"Vzz_1e21_V_per_m2": 2.05, "asymmetry": 0.0, "Vzz_axis": "along c", "isotope": "27Al", "quadrupole_coupling_size_MHz": 7.28, "highest_NQR_line_MHz": 2.18}, "Al2": {"Vzz_1e21_V_per_m2": 1.3, "asymmetry": 0.31, "Vzz_axis": "at right angles to c", "isotope": "27Al", "quadrupole_coupling_size_MHz": 4.61, "highest_NQR_line_MHz": 1.36}}}, "ground_state": {"method": "r²SCAN", "program": "dft", "energy_above_hull_meV_per_atom": 21, "magnetic_order": "none"}, "notes_on_the_results": {"notes": ["By Löwdin's projections, Al1's p orbital along the axis of Vzz holds 0.61 electrons, and the two across it 0.76 each on average; Al2's p orbital along the axis of Vzz holds 0.65 electrons, and the two across it 0.76 each on average. These counts move charge from anions to cations, so they compare only between sites with like neighbours, and to about 0.03 electron. In our tests an imbalance of under 0.2 electron followed the gradient poorly.", "At La, a coarser mesh of k-points may change the gradient by up to a quarter, or by 0.04 × 10²¹ V/m² where it is small.", "The remaining notes are on the crystal's structure and ground state.", "The crystal lies 21 meV per atom above another structure of this formula, one from the Materials Project in space group Fd-3m."]}, "run_times": {"this_property": ["r²SCAN single point with electric field gradients (12 atoms, 847 k-points): 7 s on 16 vCPUs (AMD EPYC).", "r²SCAN single point with electric field gradients (12 atoms, 486 k-points): 11 s on 4 vCPUs (AMD EPYC).", "r²SCAN single point (12 atoms, 486 k-points): 22 s on 4 vCPUs (AMD EPYC).", "Together these used 4.1 vCPU-minutes."]}}